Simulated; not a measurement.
{"formula": "Rb4U3PuSe8", "space_group": "R-3m", "property": "magnetic ground state among collinear orders", "method": {"name": "r²SCAN+rVV10", "program": "dft", "known_error": "On compounds of Ce, Yb and the actinides in our tests, it told rightly whether a magnet has a net moment or is an antiferromagnet in 29 of 41, and gave moments to 30 of 43 that have no magnetic order."}, "notes": ["The moments are spins alone, and a site's is that within a sphere whose radius is about 0.4 of its atom's shortest bond.", "A label such as Se1 counts that element's sites, in the structure's order.", "The values with spin–orbit coupling rest on a further run, with no atom moved and the spins started along c. All the others leave it out. A small change in an actinide's spin doesn't show that the coupling matters little.", "The polarisation is averaged over about 0.1 eV.", "A partly filled 5f shell has several states in r²SCAN, and a calculation can end in one that is up to 0.1 eV per atom above the lowest, with another gap and another ranking of the magnetic orders.", "The moments on uranium and plutonium are the spins alone, without the orbital moment, which opposes the spin and is usually as large or larger. The real moments on uranium and plutonium, and their order, may be quite different, or they may vanish. With five 5f electrons plutonium's real moment is about 1 μB at most, and with six it is zero, so a larger spin here doesn't mean a larger real moment.", "The fillings of the 5f orbitals in these states weren't compared, so some of the difference between them may not be a coupling of the spins.", "r²SCAN+rVV10 can give a metal moments that are too large, or that the real one lacks, and can choose the wrong order."], "caution": "Some of these results are doubtful; see the notes after them.", "values": {"magnetic_order": "ferromagnetic", "kind_of_order_is_decided_in_this_method": false, "net_moment_μB_per_formula_unit": 14.0, "magnetisation_T": 0.32, "site_moments_μB": {"U": 2.63, "Pu": 5.02, "Se1": -0.04, "Se2": -0.05}, "spin_polarisation_at_fermi_level_percent": 100, "whole_band_gap_of_the_insulating_spin_eV": 2.92, "with_spin_orbit": {"sizes_of_spin_moments_μB": {"U": 2.5, "Pu": 4.81}, "net_spin_moment_μB_per_formula_unit": 13.52}, "without_it_on_the_same_k_points": {"sizes_of_spin_moments_μB": {"U": 2.65, "Pu": 5.01}, "net_spin_moment_μB_per_formula_unit": 14.0}, "list_of_orders_from_another_structure_or_filling": [{"order": "spins opposed in 2/3 of the U–U pairs at 4.32 Å, 1/3 of the Pu–U pairs at 4.32 Å and all of the U–U pairs at 8.29 Å", "energy_meV_per_magnetic_atom": -20}, {"order": "spins opposed in 2/3 of the U–U pairs at 4.32 Å, 1/3 of the Pu–U pairs at 4.32 Å and none of the U–U pairs at 8.29 Å", "energy_meV_per_magnetic_atom": -11.9}, {"order": "spins opposed in 2/3 of the U–U pairs at 4.32 Å, 2/3 of the Pu–U pairs at 4.32 Å and none of the U–U pairs at 8.29 Å", "energy_meV_per_magnetic_atom": -5.5}, {"order": "parallel spins", "energy_meV_per_magnetic_atom": 0}, {"order": "Pu opposed to U (spins opposed in none of the U–U pairs at 4.32 Å, all of the Pu–U pairs at 4.32 Å and none of the U–U pairs at 8.29 Å)", "energy_meV_per_magnetic_atom": 25}]}, "structure": {"cell": {"a": 8.634, "c": 23.721}, "sites": [["Rb", "3a", 0, 0, 0], ["Rb", "9e", 0.5, 0, 0], ["U", "9d", 0.5, 0, 0.5], ["Pu", "3b", 0, 0, 0.5], ["Se", "6c", 0, 0, 0.2342], ["Se", "18h", 0.1659, 0.8341, 0.0994]], "relaxed_in": "r²SCAN+rVV10", "starting_structure": "a calculated one from the Alexandria database"}, "ground_state": {"method": "r²SCAN+rVV10", "program": "dft", "energy_above_hull_meV_per_atom": 0}, "notes_on_the_results": {"notes": ["Opposed spins lay about as low or lower in the rougher runs, and that order may not have been relaxed in the structure by which parallel spins then gained, so the kind of order isn't decided.", "By their coarse meshes of k-points, the list's energies can be several meV off.", "The runs in the list of orders had another structure, spin state or filling of the orbitals than the ground state, so their energies don't measure the coupling of its spins.", "This is the lowest state found from 19 collinear starts. The list's distances and energies, per U or Pu atom, are from rougher runs with fewer k-points, on one structure close to the final one. With the two compared states relaxed and with the full k-points, the best other state (spins opposed in 2/3 of the U–U pairs at 4.32 Å, 2/3 of Pu–U at 4.32 Å and all of U–U at 8.29 Å) lies 27 meV per U or Pu atom higher. The list leaves out further states, from +2.9 up.", "Parallel spins gain 38 meV per U or Pu atom on leaving the crystal's symmetry, under which the electrons share a degenerate level's orbitals equally. That comes from filling some of those orbitals rather than others, together with the distortion, and mostly from the filling if the atoms hardly move.", "Spin–orbit coupling, which the search of orders leaves out, splits an f shell's levels by itself, so the real crystal may gain nothing by distorting.", "It is a half-metal, with its gap in the minority spin. r²SCAN puts the filled 5f levels of uranium and plutonium too high and the empty ones too low, which can close a gap, and then makes its magnetic order and spin polarisation unreliable.", "The ground state's bands, in r²SCAN+rVV10, touch or overlap only slightly, and that functional can close a real gap.", "Spin–orbit coupling takes the ground state's density of states at the Fermi level from 0.19 to 0.36 per eV per atom."]}}